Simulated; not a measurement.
{"material": "amorphous SiO₂/largely crystalline HfO₂ with an oxide layer of 75% Ba and 25% Ge", "family": "dipole layers between amorphous silica and largely crystalline hafnia", "design": {"dopant": "Ba", "codopant": "Ge", "share": 25}, "added_cations_1e14_per_cm2": {"Ba": 5.44, "Ge": 1.81}, "method": "Learned potentials made this structure. NEP89 quenched the two films, and PET-MAD relaxed them, and then, with every mass set to 25 u, melted the middle of the stack at 5000 K, held it at 3200 K for 4.5 ps, cooled it to 1400 K in 9 ps and then to 100 K, and relaxed it. r²SCAN at 500 eV (PAW, Γ point, dipole correction) then relaxed it for up to 12 steps, towards 0.12 eV/Å. Atoms tagged 0 stayed where the potentials put them, and those tagged 2 moved as one body. The undoped stacks' and crystalline oxides' values were calculated beforehand in the DFT code, with the same PAW files. A threshold shift is the vacuum step of a blank, which is the same stack with a layer of HfO₂, less this stack's.", "check_against_measurements": "This method missed its check: for six elements, differences between mean shifts were 0.32 V off, where 0.25 was allowed and predicting no change gives 0.44. That supports a large change's direction, and not its size. The other quantities are unchecked. No measured shift was compared for Ba. No measured shift was compared for Ge.", "limits": "There is no silicon channel, gate metal or fixed charge, and the layer was put at the interface by hand. The potentials have no explicit long-range electrostatics. PET-MAD's energies favour large dipoles more than r²SCAN's do, so it probably exaggerates differences between layers. The slab's free faces can set its gap. The melt's height is fixed by an assumed volume for each oxide, which the added thickness mostly repeats.", "note": "This is one small glass. Its step scatters from glass to glass by 0.6 to 1.2 V, depending on the layer, so only the mean of many is a prediction. A state's shares are as the DFT code divides it among the atoms, and another division would give other shares.", "zero_of_the_shifts": "The blank only adds HfO₂ to HfO₂, which should shift nothing, yet its vacuum step lies 0.26 ± 0.05 V from that of the stack with no layer, for an unknown cause. So the zero of these shifts is unsure by about that much, and those from the blank were mostly more negative than the measured ones.", "threshold_shift_of_all_cells_V": {"mean": -1.152, "standard_error": 0.093, "cells": 126, "mean_from_the_stack_with_no_layer": -0.889}, "r2SCAN": {"vacuum_step_hafnia_less_silica_eV": -1.464, "slab_gap_eV": 4.352, "highest_filled_state_shares": {"O": 0.95, "Si": 0.01, "Hf": 0.01, "Ba": 0.02, "Ge": 0.01}, "lowest_empty_state_shares": {"O": 0.4, "Si": 0.0, "Hf": 0.6, "Ba": 0.0, "Ge": 0.0}, "threshold_shift_V": 0.437, "largest_force_left_eV_per_angstrom": 0.079, "dopants": {"Ba": {"effective_coordination_number": 5.22, "oxygen_bond_angstrom": 2.705, "share_of_its_oxygens_on_Si": 0.36, "share_of_its_oxygens_on_Hf": 0.61}, "Ge": {"effective_coordination_number": 3.95, "oxygen_bond_angstrom": 1.764, "share_of_its_oxygens_on_Si": 0.0, "share_of_its_oxygens_on_Hf": 0.62}}, "Si_O_Si_bridges": 45, "oxygens_on_one_Si": 6, "O_O_bonds": 0}, "structure_from_the_learned_potentials": {"cell_angstrom": [10.5, 10.5, 30.0], "elements": "O Si O Si O O O O O O Si O Si O O O O Si O Si O O O Si O O Si O O O O Si Si Si O O Si O Si O O O O O O O Si Si Si O Si O Si Si O Si O O O O Si O Si Si O O O O O O Si O O Hf O O O O O O O Hf O O Hf O O Hf Hf Hf Hf O O O O O Hf O O O O O Hf O Hf Hf Hf O Hf O Hf Hf O O O Hf O Hf Hf O O O O Hf O O O O O O Hf O O Hf O O Hf O O Hf Hf O O O O Ba O O O O Ba O Ba Ba O O O Ge O Ge Ba Ba", "tags": "100011000101101101011011100110011111000111001110001001111000010000000100112112122211122211122211212112212121122112112112212212222112221121122211111111111111111111", "positions_angstrom": [[1.194, 3.193, 10.404], [8.499, 0.38, 6.639], [6.005, 5.307, 8.232], [9.253, 5.872, 7.174], [7.633, 2.246, 12.067], [7.051, 3.784, 10.024], [2.183, 1.842, 8.42], [8.112, 10.235, 8.083], [0.698, 2.908, 6.5], [6.409, 9.011, 9.669], [9.8, 2.844, 7.347], [10.495, 5.96, 10.6], [0.99, 1.874, 9.518], [5.594, 0.103, 7.613], [3.404, 3.374, 12.607], [1.172, 9.185, 12.233], [1.512, 9.627, 8.089], [7.087, 8.575, 11.091], [10.091, 1.973, 8.683], [9.663, 7.193, 9.954], [4.393, 3.948, 10.039], [7.318, 10.379, 5.627], [6.673, 1.078, 9.867], [3.687, 4.54, 11.368], [7.254, 10.031, 11.902], [7.854, 5.862, 6.342], [1.434, 7.113, 6.325], [3.096, 0.868, 13.521], [2.603, 8.672, 10.076], [1.994, 0.681, 6.06], [9.397, 4.352, 7.713], [4.238, 1.874, 13.141], [1.169, 9.386, 10.672], [2.167, 4.166, 13.784], [9.722, 7.655, 15.466], [6.141, 7.579, 11.943], [5.011, 2.874, 6.424], [5.503, 6.865, 6.124], [4.252, 7.87, 6.132], [8.4, 7.668, 10.872], [5.051, 2.375, 14.426], [1.02, 0.525, 10.438], [9.069, 6.907, 8.438], [4.816, 9.271, 5.416], [0.025, 8.558, 9.89], [4.75, 5.537, 12.057], [7.906, 3.76, 11.409], [2.5, 8.381, 8.48], [2.096, 2.129, 6.816], [8.59, 2.023, 6.617], [6.166, 6.083, 12.703], [5.71, 4.23, 5.843], [5.738, 3.947, 9.108], [0.569, 4.495, 11.249], [9.477, 3.846, 11.265], [6.713, 1.037, 11.485], [2.261, 5.247, 11.231], [1.685, 7.072, 7.945], [0.053, 6.23, 6.206], [9.991, 10.393, 6.333], [1.025, 9.971, 6.559], [7.32, 5.0, 12.296], [6.66, 10.376, 8.795], [6.28, 5.552, 6.631], [3.852, 8.416, 7.599], [5.303, 1.534, 5.542], [3.381, 3.003, 6.39], [5.571, 2.79, 7.969], [1.128, 8.597, 5.73], [0.811, 4.023, 12.886], [5.718, 0.02, 5.99], [2.946, 6.941, 5.639], [1.041, 2.443, 19.979], [4.717, 9.285, 19.241], [6.365, 9.232, 22.764], [2.234, 0.615, 16.343], [9.811, 0.34, 18.888], [6.362, 3.986, 22.765], [8.051, 0.163, 20.904], [8.115, 3.66, 24.576], [8.115, 8.911, 24.577], [4.613, 5.1, 23.059], [6.634, 8.141, 19.411], [1.001, 0.038, 20.97], [9.91, 1.494, 20.556], [9.863, 9.234, 22.76], [1.121, 1.217, 24.524], [8.113, 10.348, 23.051], [4.577, 3.81, 18.696], [2.808, 1.461, 20.236], [8.084, 9.523, 19.129], [9.867, 1.259, 22.57], [4.615, 1.217, 24.523], [2.861, 3.987, 22.766], [9.614, 5.443, 18.705], [8.569, 3.376, 17.198], [4.615, 10.347, 23.052], [4.703, 0.082, 20.893], [1.112, 3.657, 24.584], [1.43, 7.472, 19.68], [6.362, 5.36, 18.736], [6.364, 6.51, 22.574], [2.863, 7.763, 24.155], [1.119, 5.281, 20.973], [2.863, 2.51, 24.151], [8.023, 4.111, 18.91], [9.864, 2.513, 24.152], [8.192, 9.218, 17.156], [0.898, 9.345, 19.256], [1.109, 8.91, 24.578], [1.114, 5.098, 23.058], [10.03, 6.4, 20.34], [2.782, 10.219, 19.184], [2.866, 1.264, 22.563], [9.692, 0.322, 15.534], [2.872, 6.203, 20.371], [4.61, 3.658, 24.579], [6.192, 6.465, 20.43], [3.718, 2.118, 16.04], [9.867, 3.982, 22.765], [8.107, 1.22, 24.521], [3.185, 5.315, 18.644], [1.12, 6.47, 24.527], [1.112, 10.35, 23.05], [4.344, 7.667, 20.341], [2.868, 6.513, 22.571], [2.862, 9.238, 22.769], [9.863, 6.509, 22.574], [8.116, 6.469, 24.529], [0.629, 9.012, 17.333], [6.296, 1.508, 20.417], [6.362, 1.26, 22.565], [4.615, 8.907, 24.577], [6.365, 7.761, 24.156], [8.37, 2.752, 20.388], [8.081, 5.604, 20.852], [9.864, 7.766, 24.153], [4.658, 5.194, 20.917], [3.93, 8.61, 17.53], [6.362, 2.512, 24.149], [8.116, 5.099, 23.056], [4.614, 6.467, 24.533], [2.821, 8.596, 15.102], [4.485, 2.576, 20.467], [6.123, 6.37, 14.243], [0.469, 2.28, 17.21], [4.89, 3.539, 16.773], [2.554, 5.627, 14.204], [9.545, 8.318, 19.865], [5.19, 1.332, 11.95], [0.632, 0.873, 13.403], [6.317, 0.144, 18.866], [1.842, 6.677, 16.508], [3.255, 7.803, 12.825], [3.173, 2.338, 18.262], [4.769, 0.35, 16.204], [6.401, 2.77, 18.849], [9.743, 9.208, 16.209], [2.125, 3.135, 15.047], [3.362, 9.741, 16.252], [7.521, 6.519, 16.208], [7.132, 1.454, 16.207]]}, "structure_after_r2SCAN": {"cell_angstrom": [10.5, 10.5, 30.0], "elements": "O Si O Si O O O O O O Si O Si O O O O Si O Si O O O Si O O Si O O O O Si Si Si O O Si O Si O O O O O O O Si Si Si O Si O Si Si O Si O O O O Si O Si Si O O O O O O Si O O Hf O O O O O O O Hf O O Hf O O Hf Hf Hf Hf O O O O O Hf O O O O O Hf O Hf Hf Hf O Hf O Hf Hf O O O Hf O Hf Hf O O O O Hf O O O O O O Hf O O Hf O O Hf O O Hf Hf O O O O Ba O O O O Ba O Ba Ba O O O Ge O Ge Ba Ba", "tags": "100011000101101101011011100110011111000111001110001001111000010000000100112112122211122211122211212112212121122112112112212212222112221121122211111111111111111111", "positions_angstrom": [[1.177, 3.235, 10.374], [8.499, 0.38, 6.639], [6.005, 5.307, 8.232], [9.253, 5.872, 7.174], [7.677, 2.252, 12.042], [7.027, 3.78, 10.036], [2.183, 1.842, 8.42], [8.112, 10.235, 8.083], [0.698, 2.908, 6.5], [6.401, 9.009, 9.661], [9.8, 2.844, 7.347], [10.506, 6.04, 10.575], [0.991, 1.89, 9.523], [5.594, 0.103, 7.613], [3.337, 3.432, 12.601], [1.134, 9.13, 12.203], [1.512, 9.627, 8.089], [7.066, 8.59, 11.092], [10.091, 1.973, 8.683], [9.649, 7.248, 9.94], [4.377, 3.941, 10.018], [7.318, 10.379, 5.627], [6.634, 1.076, 9.873], [3.659, 4.558, 11.327], [7.189, 10.048, 11.906], [7.854, 5.862, 6.342], [1.434, 7.113, 6.325], [3.057, 0.893, 13.456], [2.589, 8.677, 10.075], [1.994, 0.681, 6.06], [9.397, 4.352, 7.713], [4.172, 1.949, 13.158], [1.153, 9.406, 10.652], [2.068, 4.232, 13.731], [9.37, 7.694, 15.473], [6.135, 7.577, 11.938], [5.011, 2.874, 6.424], [5.503, 6.865, 6.124], [4.252, 7.87, 6.132], [8.403, 7.719, 10.883], [4.867, 2.457, 14.514], [1.036, 0.547, 10.452], [9.069, 6.907, 8.438], [4.816, 9.271, 5.416], [-0.008, 8.621, 9.85], [4.732, 5.547, 12.005], [7.902, 3.779, 11.401], [2.5, 8.381, 8.48], [2.096, 2.129, 6.816], [8.59, 2.023, 6.617], [6.131, 6.08, 12.688], [5.71, 4.23, 5.843], [5.738, 3.947, 9.108], [0.542, 4.558, 11.183], [9.446, 3.936, 11.163], [6.697, 1.073, 11.488], [2.255, 5.292, 11.166], [1.685, 7.072, 7.945], [0.053, 6.23, 6.206], [9.991, 10.393, 6.333], [1.025, 9.971, 6.559], [7.292, 4.988, 12.322], [6.66, 10.376, 8.795], [6.28, 5.552, 6.631], [3.852, 8.416, 7.599], [5.303, 1.534, 5.542], [3.381, 3.003, 6.39], [5.571, 2.79, 7.969], [1.128, 8.597, 5.73], [0.731, 4.171, 12.82], [5.718, 0.02, 5.99], [2.946, 6.941, 5.639], [0.532, 2.443, 19.984], [4.204, 9.303, 19.264], [5.808, 9.263, 22.796], [1.867, 0.692, 16.2], [9.28, 0.368, 18.907], [5.805, 4.016, 22.797], [7.519, 0.187, 20.937], [7.558, 3.69, 24.608], [7.558, 8.942, 24.609], [4.056, 5.13, 23.091], [6.114, 8.175, 19.48], [0.462, 0.062, 21.004], [9.389, 1.513, 20.581], [9.306, 9.264, 22.792], [0.564, 1.248, 24.556], [7.556, 10.379, 23.082], [4.053, 3.855, 18.76], [2.3, 1.466, 20.273], [7.562, 9.55, 19.162], [9.31, 1.29, 22.601], [4.058, 1.248, 24.555], [2.304, 4.017, 22.798], [8.975, 5.596, 18.714], [8.166, 3.355, 17.348], [4.058, 10.378, 23.083], [4.162, 0.097, 20.916], [0.555, 3.688, 24.616], [0.883, 7.493, 19.719], [5.828, 5.387, 18.788], [5.807, 6.54, 22.606], [2.306, 7.794, 24.187], [0.55, 5.304, 20.999], [2.306, 2.541, 24.183], [7.498, 4.131, 18.994], [9.307, 2.544, 24.184], [7.762, 9.188, 17.197], [0.372, 9.36, 19.298], [0.552, 8.941, 24.61], [0.557, 5.129, 23.09], [9.475, 6.452, 20.376], [2.257, 10.229, 19.213], [2.309, 1.294, 22.595], [9.276, 0.336, 15.57], [2.306, 6.214, 20.393], [4.052, 3.688, 24.611], [5.641, 6.488, 20.459], [3.412, 2.199, 16.039], [9.31, 4.013, 22.796], [7.55, 1.251, 24.553], [2.618, 5.327, 18.67], [0.563, 6.501, 24.559], [0.555, 10.38, 23.082], [3.794, 7.672, 20.321], [2.311, 6.544, 22.603], [2.305, 9.268, 22.801], [9.306, 6.54, 22.606], [7.558, 6.5, 24.561], [0.211, 9.088, 17.358], [5.77, 1.528, 20.453], [5.805, 1.291, 22.597], [4.058, 8.938, 24.609], [5.808, 7.792, 24.188], [7.85, 2.777, 20.463], [7.533, 5.608, 20.902], [9.307, 7.796, 24.185], [4.101, 5.214, 20.939], [3.47, 8.679, 17.508], [5.805, 2.543, 24.181], [7.559, 5.13, 23.088], [4.057, 6.497, 24.565], [2.463, 8.716, 15.012], [3.958, 2.594, 20.525], [5.997, 6.361, 14.225], [0.09, 2.266, 17.24], [4.427, 3.678, 16.836], [2.486, 5.67, 14.208], [9.02, 8.375, 19.93], [5.215, 1.464, 12.017], [0.607, 0.63, 13.606], [5.807, 0.17, 18.893], [1.502, 6.781, 16.419], [3.232, 7.789, 12.81], [2.722, 2.338, 18.275], [4.417, 0.403, 16.235], [5.881, 2.808, 18.911], [9.311, 9.229, 16.249], [1.915, 3.171, 14.958], [3.003, 9.821, 16.206], [7.224, 6.493, 16.306], [6.804, 1.447, 16.273]]}, "run_times": ["melt and quench of 2 cells with the learned potential PET-MAD, 64 runs (162 atoms): 2,371 to 5,927 s each on 4 vCPUs (AMD EPYC, Intel Xeon).", "r²SCAN relaxation, 126 runs (162 atoms): 121 to 983 s each on 16 vCPUs (AMD EPYC, Intel Xeon).", "HSE06 single point, 4 runs (162 atoms): 377 to 1,024 s each on 16 vCPUs (AMD EPYC, Intel Xeon).", "r²SCAN relaxation (162 atoms): 635 s on 16 vCPUs (AMD EPYC)."]}